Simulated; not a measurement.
{"formula": "MnFe3O5", "space_group": "Cmcm", "property": "lattice thermal conductivity", "of": {"temperature_K": 300}, "method": {"name": "the phonons' Boltzmann equation with three-phonon, four-phonon and isotope scattering but none by spins, and wave-like tunnelling between branches, on forces from r²SCAN+U", "program": "The DFT code, phono3py 4.13 and FourPhonon 1.3, with our own scripts for the force constants", "known_error": "In our test of r²SCAN near 300 K on 44 crystals that are bonded in three dimensions, it lay typically 13% above single crystals' measured values and 50% above polycrystals', and one in ten was off by a factor of 2. None of those was a metal or a magnet, or held hydrogen."}, "notes": ["The crystal is taken as perfectly ordered, and any mixing of its elements on one kind of site, as in a solid solution, would usually lower the conductivity, and greatly if their masses differ widely.", "The conductivity is a mean over directions, for the perfect lattice as it is at 0 K, whether or not that survives to this temperature.", "The force constants were fitted to the forces in 40 randomly displaced supercells, with Born charges found by perturbation theory with PBEsol+U, on the crystal as relaxed in that, with a U of 3.5 eV on Fe and 3.9 eV on Mn.", "The strongest bonds set the cubic forces' share, which says little of a loosely held atom.", "The carriers' medians are weighted by the heat that each mode carries, and that of the free path needn't be the product of the other two. These medians follow whichever modes still carry the heat, so more scattering can raise them.", "Branches are counted from the lowest at each wavevector.", "The phonons' mesh has 390 wavevectors, and a listed mode's share of the heat is that of all its equivalent wavevectors together. The modes nearest Γ also stand for the longer waves that the mesh misses, so their shares, and those of the lowest frequencies, depend on the mesh.", "Tunnelling between branches is in the conductivity, and is left out of the shares of the heat and of the medians.", "An element's sites are numbered in the order in which the structure lists them.", "The heat capacity and the diffusivity too are the vibrations' alone.", "Wavevectors q are in the reciprocal axes of the conventional cell.", "The remaining notes are on the crystal's structure and ground state.", "In our tests on oxides, the gap in r²SCAN with a U missed measured ones by 0.5 eV on average, and was about as often too wide as too narrow.", "r²SCAN+U can choose the wrong magnetic order, or give one to a crystal that really has none."], "caution": "The crystal's structure or ground state is in some doubt; see the notes after the results.", "values": {"conductivity_W_per_m_K": 5.2, "conductivity_by_axis_W_per_m_K": {"a": 7.0, "b": 4.7, "c": 3.8}, "isotopically_pure_conductivity_W_per_m_K": 5.2, "conductivity_in_100_nm_grains_W_per_m_K": 4.1, "conductivity_by_axis_within_one_100_nm_grain_W_per_m_K": {"a": 6.0, "b": 3.3, "c": 3.0}, "frequency_below_which_heat_is_carried_in_100_nm_grains_cm-1": {"50%": 108, "90%": 290}, "percent_of_heat_by_the_lowest_three_branches_in_100_nm_grains": 39, "lattice_thermal_diffusivity_mm2_per_s": 1.6, "isochoric_heat_capacity_MJ_per_m3_K": 3.27, "heat_carriers": {"median_free_path_nm": 16, "median_speed_km_per_s": 3.3, "median_lifetime_ps": 4.0, "percent_of_heat_capacity_that_carries_half_the_heat": 0.95}, "frequency_below_which_heat_is_carried_cm-1": {"50%": 82, "90%": 259}, "percent_of_heat_by_frequency_cm-1": {"0 to 50": 24, "50 to 100": 35, "100 to 150": 14, "150 to 200": 11, "200 to 250": 7, "250 to 300": 3, "300 to 350": 3, "over 350": 4}, "percent_of_heat_by_branch": {"1": 11, "2": 23, "3": 15, "4": 6, "5": 9, "6": 2, "7 to 54": 35}, "modes_that_carry_the_most_heat": [{"branch": 3, "at": "q = (0, 1/5, 0)", "equivalent_wavevectors": 2, "frequency_cm-1": 48, "speed_km_per_s": 7.1, "lifetime_ps": 26, "percent_of_heat": 4.6}, {"branch": 3, "at": "q = (1/13, 0, 0)", "equivalent_wavevectors": 2, "frequency_cm-1": 67, "speed_km_per_s": 7.5, "lifetime_ps": 13, "percent_of_heat": 3.7}, {"branch": 2, "at": "q = (1/13, 1/5, 0)", "equivalent_wavevectors": 4, "frequency_cm-1": 44, "speed_km_per_s": 4.2, "lifetime_ps": 24, "percent_of_heat": 3.4}, {"branch": 5, "at": "q = (0, 1/5, 1/3)", "equivalent_wavevectors": 4, "frequency_cm-1": 80, "speed_km_per_s": 6.3, "lifetime_ps": 9.2, "percent_of_heat": 3.1}, {"branch": 2, "at": "q = (0, 1/5, 0)", "equivalent_wavevectors": 2, "frequency_cm-1": 25, "speed_km_per_s": 3.5, "lifetime_ps": 66, "percent_of_heat": 2.9}, {"branch": 2, "at": "q = (0, 0, 1/3)", "equivalent_wavevectors": 2, "frequency_cm-1": 32, "speed_km_per_s": 3.6, "lifetime_ps": 36, "percent_of_heat": 2.7}, {"branch": 5, "at": "q = (1/13, 1/5, 1/3)", "equivalent_wavevectors": 8, "frequency_cm-1": 93, "speed_km_per_s": 5.9, "lifetime_ps": 4.0, "percent_of_heat": 2.1}, {"branch": 2, "at": "q = (1/13, 1/5, 1/3)", "equivalent_wavevectors": 8, "frequency_cm-1": 57, "speed_km_per_s": 3.7, "lifetime_ps": 10, "percent_of_heat": 2.1}], "heat_capacity_weighted_anharmonic_linewidth_percent_of_frequency": 3.3, "cubic_forces_at_classical_thermal_displacements_percent_of_harmonic": 17, "four_phonon_percent_of_heat_carrying_phonons_scattering": 9, "tunnelling_percent_of_conductivity": 12}, "structure": {"cell": {"a": 2.947, "b": 9.951, "c": 12.567}, "sites": [["Mn", "4c", 0, 0.4868, 0.25], ["Fe", "4a", 0, 0, 0], ["Fe", "8f", 0, 0.2622, 0.6127], ["O", "4c", 0, 0.8319, 0.25], ["O", "8f", 0, 0.0983, 0.1411], ["O", "8f", 0, 0.3501, 0.0475]], "relaxed_in": "r²SCAN+U (U = 1.7 eV on Mn and 2.5 eV on Fe)", "starting_structure": "a calculated one from the Open Quantum Materials Database"}, "ground_state": {"method": "r²SCAN+U", "program": "dft", "energy_above_hull_meV_per_atom": 52, "magnetic_order": "antiferromagnetic", "kind_of_order_is_decided_in_this_method": false}, "notes_on_the_results": {"notes": ["The forces are those of the antiferromagnetic state that was calculated, at 0 K. Its spins or orbitals then have less symmetry than the crystal, so the fit averages the force constants over their domains, and misses the harmonic forces by 0.5%. Heat that the spins carry is left out, and so is their scattering of phonons. That scattering would lower the lattice's part, above all where the spins are disordered. In our test at 300 K, MnF₂, MnO and MnTe, and NiO and Fe₂O₃ with a U, came out at 0.7 to 1.4 times their measured conductivities, but Cr₂O₃ at 3.4 times.", "The conductivity would be 9% higher without four-phonon scattering, and 1% lower in the relaxation-time approximation.", "Our own correction for the longest sound waves, which phono3py's mesh samples poorly, gives 12% of the conductivity.", "The grains' walls are taken to scatter every phonon. The conductivity in grains includes 0.63 W/(m K) of tunnelling, which was calculated again with the walls' scattering added to the modes' widths. The values by axis within one grain include tunnelling.", "Tunnelling isn't calculated again for the mean values without four-phonon scattering and with one isotope of each element, but is held at 0.63 W/(m K).", "By the fitted force constants, the lowest optical mode at Γ is 49 cm⁻¹, moving the atoms mostly along a, with 75% of its kinetic energy on Fe (50% on Fe2 and 24% on Fe1) and 25% on O (13% on O2 and 12% on O3); and the lowest mode of the waves that double the cell, at q = (0, 0, 1/2), is 33 cm⁻¹, moving the atoms mostly along a, with 61% of its kinetic energy on Fe (41% on Fe2 and 20% on Fe1), 26% on O (12% on O2 and 11% on O3) and 13% on Mn. Under 40 cm⁻¹ the fit can be off by tens of cm⁻¹, and can hide a weak instability. A mode can be low because its atoms are heavy, so these shares needn't show which atom is held most loosely.", "A separate calculation of its harmonic spectrum, by frozen waves, found no imaginary mode at its own wavevectors.", "The remaining notes are on the crystal's structure and ground state.", "The lowest calculated mixture of competing phases rests on the fitted energy of Fe, with which that metal's compounds are usually off by 0.1 eV for each of its atoms, and seldom by over 0.3. Alloys and other metal-rich compounds of Fe are left out in r²SCAN+U, and one of them might lower the mixture.", "The magnetic order is undecided, since the lowest states are too close to rank with confidence.", "The gap depends on the order: in r²SCAN+U and on the same k-points, another state, with a net moment of 1.0 μB per formula unit, has a gap that is 0.69 eV narrower.", "In its magnetic order, a distortion strains the crystal by up to 0.3% and shifts atoms by up to 0.04 Å, which is averaged out in the structure that is given."]}, "run_times": {"this_property": ["Drawing of randomly displaced supercells: 3 s on 4 vCPUs (Intel Xeon).", "r²SCAN+U single point, 35 runs (spin-polarised): from 1.9 min (108 atoms, 2×2×2 k-mesh) to 8.8 min (180 atoms, 8 k-points) on 16 vCPUs, summing to 2.5 h.", "r²SCAN+U single point, 7 runs (spin-polarised): from 7 s (108 atoms, 2×2×2 k-mesh) to 14 s (180 atoms, 8 k-points) on one H100 GPU, summing to 60 s.", "r²SCAN+U single point, 2 runs (108 atoms, spin-polarised): 6.1 min (2×2×2 k-mesh) and 8.9 min (8 k-points) on 4 vCPUs (Intel Xeon).", "PBEsol+U single point, 2 runs (36 atoms, 24 k-points, spin-polarised): 39 to 52 s each on 4 vCPUs.", "PBEsol+U single point (36 atoms, 126 k-points, spin-polarised): 27 s on 16 vCPUs (AMD EPYC).", "PBEsol+U search for the lowest filling of the orbitals (36 atoms, 10 k-points, spin-polarised, light settings): 2.9 min on 4 vCPUs (AMD EPYC).", "PBEsol+U relaxation (36 atoms, 24 k-points, spin-polarised, 7 steps): 27 s on 16 vCPUs (AMD EPYC).", "PBEsol+U single point with band energies, 3 runs (36 atoms, 126 k-points, spin-polarised): from 34 s (bands at 29 k-points) to 55 s (bands at 79 k-points) on 16 vCPUs (AMD EPYC), summing to 2.3 min.", "PBEsol+U DFPT permittivity and Born charges with their ground state (36 atoms, 72 k-points, 96-point k-mesh for the field's response in a reduced basis, spin-polarised): 15 min on 32 vCPUs (AMD EPYC).", "phono3py and FourPhonon, phonon Boltzmann transport with three-phonon scattering and randomly sampled four-phonon processes, after a fit of force constants to given forces (18 atoms, 390 three-phonon q-points): 3.9 min on 16 vCPUs (Intel Xeon).", "Together these used 50 vCPU-hours and 60 s of an H100."]}}